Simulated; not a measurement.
{"formula": "Ti5Si", "space_group": "P-62m", "property": "optical response and colour of a metal", "method": {"name": "r²SCAN", "program": "dft", "known_error": "In our tests on 21 metals, its reflectance near 633 nm missed the measured one by 4 percentage points in the median, but by 19 to 28 in copper, TiN and AuAl₂, and in an earlier test by 38 in VN."}, "notes": ["The spectrum is that of independent particles, without local fields or spin–orbit coupling. The free electrons' damping isn't calculated, but taken as 0.1 eV. The transitions between bands are smeared by 0.1 eV, and their lifetimes, which would smooth peaks and dips, are left out.", "A reflectance is a flat surface's at normal incidence, and the colour is that of its mirror reflection in daylight. They and ε are means over polarisations. The film is free-standing and has that mean ε, and the sunlight is AM1.5G. The sphere is far smaller than the wavelength, and a value for a range is a mean over photon energy.", "The lowest plasmon is taken as the first energy at which ε₁ rises through zero with an ε₂ under 2, or under 5 if that zero is sharp. The strongest peak of energy loss can lie far higher. Over 8 eV ε₁ often grazes zero, so the plasmon can be many eV wide, and another zero could have counted. Its energy hasn't been tested against measurement."], "structure": {"cell": {"a": 4.983, "c": 4.507}, "sites": [["Ti", "2c", "1/3", "2/3", 0], ["Ti", "3g", 0.309, 0, 0.5], ["Si", "1a", 0, 0, 0]], "relaxed_in": "r²SCAN", "starting_structure": "a calculated one from the Alexandria database"}, "values": {"unscreened_plasma_energy_of_free_electrons_eV": 2.7, "least_unscreened_plasma_energy_over_polarisations_eV": 2.45, "polarisation_of_plasmon_and_onset": "along c", "lowest_plasmon_eV": 17.47, "interband_onset_eV": null, "reflectance_percent": {"450 nm": 57, "550 nm": 58, "633 nm": 57, "650 nm": 58}, "permittivity_at_633_nm": {"ε1": 0.21, "ε2": 25}, "interband_ε2": {"0.5 eV": 36, "0.75 eV": 58, "1 eV": 53, "1.25 eV": 30, "1.5 eV": 33, "2 eV": 24, "3 eV": 17, "5 eV": 7.7}, "colour_CIELAB": {"L*": 80, "a*": 0, "b*": 0, "C*": 0}, "sunlight_absorbed_by_an_opaque_piece_percent": 40, "daylight_through_a_10_nm_film_percent": 18, "width_of_hyperbolic_range_eV": 0.0, "absorption_of_a_small_sphere_in_water_um2_per_um3": {"400 to 700 nm": 12, "700 to 1350 nm": 4.0}, "mean_interband_ε2_from_800_to_2500_nm": 44}, "ground_state": {"method": "r²SCAN", "program": "dft", "energy_above_hull_meV_per_atom": 103, "magnetic_order": "none"}, "notes_on_the_results": {"notes": ["The free electrons' plasma energy is 2.70 eV (2.4 across c and 3.2 along c). The plasmon is given for light polarised along c, where the crystal conducts best. That polarisation's ε₁ first rises through zero at 0.42 eV, but with an ε₂ of 48 that is too damped to count as a plasmon. The lowest zero that is sharp, or has little loss, is the plasmon at 17.47 eV.", "Up to 8 eV, the mean ε₂ of the transitions between bands has a local peak of 69 at 0.8 eV. For light polarised along c, the ε₂ of the transitions between bands is already over 1 at 0.3 eV, the lowest energy that is looked at, so no onset is given. A clear window, in which it stays under 1 just above the plasmon, is looked for only where the plasmon lies under 5 eV.", "At 633 nm, by axis, ε is 0.91 + 24i across c and −1.2 + 25i along c.", "The absorption of a small sphere of it in water has no strong, clear peak between 0.5 and 5 eV, but rises to 68 μm² per μm³ by 5 eV. The sphere's plasmon needs ε₁ near −3.5 and a small ε₂.", "From 0.89 eV to 1.36 eV, ε₁ is negative for one polarisation and positive for another, and that is the widest of several such stretches. But to count as hyperbolic it has to be larger in size than ε₂ in both, and no such range is 0.05 eV wide. Within that stretch it comes nearest at 1.25 eV, where ε is 6.7 + 32i across c and −6.4 + 29i along c.", "The remaining notes are on the crystal's structure and ground state.", "Another structure of this formula, one from the Materials Project in space group R32, lies 50 meV per atom below the crystal."]}, "run_times": {"this_property": ["r²SCAN single point with independent-particle optics (6 atoms, 810 k-points, 90 bands, k·p interpolation between the k-points): 46 s on 4 vCPUs (AMD EPYC)."]}}